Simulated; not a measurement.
{"formula": "HoOCl", "space_group": "P4/nmm", "property": "electric field gradients and quadrupole couplings", "method": {"name": "r²SCAN", "program": "our DFT code", "known_error": "In our tests on 74 crystals, 83 quadrupole couplings of various elements lay typically 10% from the measured ones, and within 25% four times in five, though small ones can be far off."}, "notes": ["The gradients are for atoms at rest. Vzz is the tensor's principal value of largest size. A coupling is the size of eQVzz/h, for the isotope's tabulated quadrupole moment Q (Stone, IAEA, INDC(NDS)-0833, 2021).", "Any hyperfine field from the 4f moments of Ho is left out.", "The remaining notes are on the crystal's structure and ground state.", "A real form can lie above another if it is made at high pressure or temperature. DFT can also misrank two forms, as r²SCAN puts rutile above anatase, and hcp Co above bcc.", "Ho is calculated as trivalent, with its 4f electrons held in the core, so their moment and levels are left out. Its PAW file is pslibrary's, regenerated with an added f projector that was set by agreement with VASP.", "The gap in r²SCAN is usually too narrow, but the 4f levels that are left out, above all Pr's and Tb's, can really lie inside a wide gap, and make the real one narrower still."], "structure": {"origin_choice": 2, "cell": {"a": 3.851, "c": 6.69}, "sites": [["Ho", "2c", 0.25, 0.25, 0.1661], ["O", "2a", 0.75, 0.25, 0], ["Cl", "2c", 0.25, 0.25, 0.6309]], "relaxed_in": "r²SCAN", "starting_structure": "a measured one from the Crystallography Open Database"}, "values": {"sites": {"Ho": {"Vzz_1e21_V_per_m2": null}, "O": {"Vzz_1e21_V_per_m2": 0.35, "asymmetry": 0.0, "isotope": "17O", "quadrupole_coupling_size_MHz": 0.218, "highest_NQR_line_MHz": 0.065}, "Cl": {"Vzz_1e21_V_per_m2": -0.86, "asymmetry": 0.0, "Vzz_axis": "along c (towards a neighbouring Ho)", "isotope": "35Cl", "quadrupole_coupling_size_MHz": 1.69, "highest_NQR_line_MHz": 0.845}}}, "ground_state": {"method": "r²SCAN", "program": "our DFT code", "energy_above_hull_meV_per_atom": 24, "magnetic_order_without_4f_moments": "none"}, "notes_on_the_results": {"notes": ["In 10²¹ V/m², Vzz comes out as +14.0 (asymmetry 0.00) at Ho. That isn't given as a value, since the 4f electrons are frozen as a round shell, which leaves out their own gradient.", "By Löwdin's projections, Cl's p orbital along the axis of Vzz holds 1.83 electrons, and the two across it 1.83 each on average. These counts move charge from anions to cations, so they compare only between sites with like neighbours, and to about 0.03 electron. In our tests an imbalance of under 0.2 electron followed the gradient poorly.", "The remaining notes are on the crystal's structure and ground state.", "The crystal lies 24 meV per atom above another structure of this formula, one built by analogy with a form of DyOCl, in space group R-3m."]}, "run_times": {"this_property": ["Our DFT code, r²SCAN single point with electric field gradients (6 atoms, 384 k-points): 10 s on 4 vCPUs (Intel Xeon).", "Our DFT code, r²SCAN single point (6 atoms, 384 k-points): 6 s on 4 vCPUs (AMD EPYC).", "Together these used 64 vCPU-seconds."]}}